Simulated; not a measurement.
{"formula": "C15H13NO5", "space_group": "P1", "property": "relaxed structure and formation energy", "method": {"name": "r²SCAN+rVV10", "program": "dft", "known_error": "On molecular and organic crystals with hydrogen in our tests, none with a Hubbard U, it put 14 formation energies 0.1 eV per atom below their measured enthalpies, and made volumes 5% too small, on average. Its competing phases and elements may have used any of our builds. Put on one zero, their energies agreed within 0.13 meV per atom in nine of ten, but about one magnetic run in fifty ended in another state."}, "notes": ["The hull is built from a list of measured and predicted phases of these elements, in the same method. Most of those were relaxed by a learned potential and then loosely by DFT, which in a few left the potential's cell as it was.", "The formation energy leaves out zero-point energy, which matters with so much hydrogen.", "The cohesive energy is relative to free atoms, and not to free molecules.", "An organic compound can lie far above the hull and still keep, since its bonds change only over high barriers.", "The groups are judged by their atoms' distances, and leave out bonds to metals.", "A label such as C1 counts that element's sites, in the structure's order.", "The formation energy is relative to graphite, H₂ molecules, O₂ molecules and N₂ molecules.", "Our list of phases has no other structure of this formula, so none was compared.", "In a crystal of molecules, the gap in r²SCAN+rVV10 was typically 35 to 45% narrower than by G₀W₀ in our tests."], "values": {"formation_energy_eV_per_atom": -0.207, "energy_above_hull_meV_per_atom": 308, "cohesive_energy_eV_per_atom": 5.06, "band_gap_eV": 2.3, "gap_is_direct": true, "least_direct_gap_eV": 2.3, "density_g_per_cm3": 1.55, "volume_Å3_per_atom": 9.06, "magnetic_order": "none", "covalent_groups_of_non_metals_per_formula_unit": {"C15H13NO5": 1}, "dimensions_of_bonding": 0, "is_polar": true, "nearest_neighbours_Å": {"H–O": 0.97, "C–H": 1.08, "C–O": 1.21, "O–N": 1.22, "C–C": 1.38}, "neighbours": {"C1, C2, C6, C7, C8, C9, C10, C11, C18, C21, C22, C23, C24 and C27": "1 H at 1.08 to 1.09 Å and 2 C at 1.38 to 1.40 Å (C–C–C 118 to 122°)", "C3 and C12": "2 C at 1.38 to 1.39 Å and 1 O at 1.40 Å", "C4, C14, C16, C17, C26 and C29": "3 C at 1.39 to 1.50 Å", "C5 and C15": "2 H at 1.09 to 1.10 Å (107 to 108° apart), 1 O at 1.43 Å and 1 C at 1.50 Å (O–C–C 112 to 113°)", "C13 and C28": "2 C at 1.39 to 1.40 Å and 1 N at 1.46 Å", "C19 and C25": "3 H at 1.09 Å and 1 C at 1.49 Å", "C20 and C30": "2 O at 1.21 to 1.35 Å and 1 C at 1.48 Å", "H1, H2, H3, H4, H5, H6, H7, H8, H9, H10, H11, H12, H13, H14, H15, H16, H18, H19, H20, H21, H22, H23, H24 and H26": "1 C at 1.08 to 1.10 Å", "H17 and H25": "1 O at 0.97 to 0.98 Å, facing 1 O at 1.81 to 1.82 Å (O–H···O 160 to 175°)", "O1, O2, O4 and O7": "1 N at 1.22 to 1.23 Å", "O3 and O10": "2 C at 1.35 to 1.40 Å (117 to 118° apart)", "O5 and O8": "1 H at 0.97 to 0.98 Å and 1 C at 1.43 Å", "O6 and O9": "1 C at 1.21 Å", "N1 and N2": "2 O at 1.22 to 1.23 Å (124° apart) and 1 C at 1.46 Å"}, "lowest_mixture_of_other_formulas": [{"formula": "C", "share_of_atoms": 0.441}, {"formula": "H2O", "space_group": "R-3", "share_of_atoms": 0.353, "formation_energy_eV_per_atom": -1.067, "structure_is_from": "the Materials Project"}, {"formula": "NH3·H2O", "space_group": "Pbca", "share_of_atoms": 0.206, "formation_energy_eV_per_atom": -0.675}], "energy_above_that_mixture_meV_per_atom": 308}, "structure": {"cell": {"a": 6.833, "b": 7.514, "c": 12.147, "alpha": 94.23, "beta": 97.02, "gamma": 93.05}, "sites": [["C", "1a", 0, 0, 0], ["C", "1a", -0.0014, 0.8982, 0.09], ["C", "1a", 0.0109, 0.3228, 0.2325], ["C", "1a", 0.0516, 0.092, 0.3996], ["C", "1a", 0.0752, 0.9737, 0.4944], ["C", "1a", 0.1977, 0.2736, 0.2707], ["C", "1a", 0.2169, 0.1565, 0.3545], ["C", "1a", 0.2782, 0.3852, 0.6157], ["C", "1a", 0.2902, 0.5218, 0.5454], ["C", "1a", 0.4024, 0.6725, 0.8603], ["C", "1a", 0.4214, 0.822, 0.8017], ["C", "1a", 0.4362, 0.2779, 0.6326], ["C", "1a", 0.436, 0.6909, 0.9759], ["C", "1a", 0.4583, 0.5505, 0.4928], ["C", "1a", 0.4718, 0.6997, 0.4177], ["C", "1a", 0.4737, 0.9877, 0.8606], ["C", "1a", 0.482, 0.8557, 0.038], ["C", "1a", 0.5008, 0.0033, 0.9763], ["C", "1a", 0.5023, 0.8822, 0.1621], ["C", "1a", 0.5071, 0.1516, 0.8029], ["C", "1a", 0.6053, 0.3032, 0.5821], ["C", "1a", 0.6151, 0.4408, 0.5123], ["C", "1a", 0.8434, 0.2587, 0.2741], ["C", "1a", 0.8649, 0.1426, 0.3579], ["C", "1a", 0.8841, 0.6338, 0.7574], ["C", "1a", 0.9213, 0.7303, 0.8707], ["C", "1a", 0.9274, 0.631, 0.9636], ["C", "1a", 0.9586, 0.9157, 0.8931], ["C", "1a", 0.9638, 0.7129, 0.0714], ["C", "1a", 0.9723, 0.6081, 0.17], ["H", "1a", 0.0272, 0.9592, 0.1743], ["H", "1a", 0.0305, 0.1435, 0.0104], ["H", "1a", 0.0443, 0.0462, 0.5711], ["H", "1a", 0.1481, 0.3589, 0.6564], ["H", "1a", 0.1662, 0.6051, 0.5298], ["H", "1a", 0.2276, 0.9345, 0.5083], ["H", "1a", 0.3242, 0.3262, 0.2346], ["H", "1a", 0.3615, 0.1156, 0.3865], ["H", "1a", 0.3251, 0.7202, 0.3752], ["H", "1a", 0.3679, 0.5407, 0.8182], ["H", "1a", 0.3914, 0.8007, 0.1964], ["H", "1a", 0.4022, 0.8101, 0.7115], ["H", "1a", 0.4849, 0.0222, 0.187], ["H", "1a", 0.5351, 0.135, 0.0193], ["H", "1a", 0.567, 0.6641, 0.354], ["H", "1a", 0.6465, 0.8464, 0.2002], ["H", "1a", 0.6852, 0.8577, 0.496], ["H", "1a", 0.7249, 0.2157, 0.5978], ["H", "1a", 0.7003, 0.3012, 0.2413], ["H", "1a", 0.7465, 0.4628, 0.4718], ["H", "1a", 0.7352, 0.0903, 0.3913], ["H", "1a", 0.7342, 0.6501, 0.7184], ["H", "1a", 0.9024, 0.4871, 0.9503], ["H", "1a", 0.9009, 0.4916, 0.7643], ["H", "1a", 0.9465, 0.7625, 0.4051], ["H", "1a", 0.9826, 0.6848, 0.701], ["O", "1a", 0.0527, 0.1746, 0.8167], ["O", "1a", 0.3053, 0.4049, 0.9884], ["O", "1a", 0.416, 0.1337, 0.6974], ["O", "1a", 0.5309, 0.5168, 0.1199], ["O", "1a", 0.5425, 0.8654, 0.478], ["O", "1a", 0.604, 0.2842, 0.8448], ["O", "1a", 0.8428, 0.9846, 0.7158], ["O", "1a", 0.9387, 0.8196, 0.4787], ["O", "1a", 0.97, 0.6723, 0.2644], ["O", "1a", 0.991, 0.4332, 0.1441], ["N", "1a", 0.4219, 0.5259, 0.0319], ["N", "1a", 0.9522, 0.033, 0.8019]], "relaxed_in": "r²SCAN+rVV10", "before_relaxation": {"source": "a measured one from the Crystallography Open Database", "space_group": "P1", "cell": {"a": 6.979, "b": 7.626, "c": 12.347, "alpha": 93.14, "beta": 97.36, "gamma": 94.06}, "sites": [["C", "1a", 0, 0, 0], ["C", "1a", 0.0003, 0.8965, 0.0888], ["C", "1a", 0.0148, 0.3252, 0.2322], ["C", "1a", 0.0533, 0.0942, 0.3972], ["C", "1a", 0.0743, 0.9728, 0.4898], ["C", "1a", 0.1965, 0.2749, 0.2688], ["C", "1a", 0.2149, 0.1579, 0.3519], ["C", "1a", 0.2853, 0.381, 0.6172], ["C", "1a", 0.2969, 0.5167, 0.5471], ["C", "1a", 0.416, 0.6731, 0.8619], ["C", "1a", 0.4332, 0.8232, 0.8033], ["C", "1a", 0.4396, 0.2772, 0.6338], ["C", "1a", 0.4449, 0.6926, 0.9752], ["C", "1a", 0.4613, 0.5477, 0.4947], ["C", "1a", 0.473, 0.6944, 0.4189], ["C", "1a", 0.4775, 0.9868, 0.86], ["C", "1a", 0.4841, 0.8536, 0.0357], ["C", "1a", 0.501, 0.0009, 0.9744], ["C", "1a", 0.504, 0.8784, 0.1583], ["C", "1a", 0.5072, 0.1515, 0.803], ["C", "1a", 0.604, 0.3032, 0.5834], ["C", "1a", 0.6134, 0.4403, 0.5142], ["C", "1a", 0.8498, 0.2621, 0.274], ["C", "1a", 0.8711, 0.1463, 0.3568], ["C", "1a", 0.898, 0.6422, 0.7612], ["C", "1a", 0.9319, 0.7368, 0.873], ["C", "1a", 0.9372, 0.6353, 0.9646], ["C", "1a", 0.964, 0.918, 0.8953], ["C", "1a", 0.9706, 0.7132, 0.0705], ["C", "1a", 0.981, 0.6078, 0.1686], ["H", "1a", 0.0205, 0.9493, 0.1612], ["H", "1a", 0.0239, 0.1244, 0.0104], ["H", "1a", 0.0529, 0.0383, 0.5582], ["H", "1a", 0.1738, 0.3601, 0.6529], ["H", "1a", 0.1921, 0.5892, 0.5346], ["H", "1a", 0.2085, 0.9366, 0.4999], ["H", "1a", 0.307, 0.3189, 0.2382], ["H", "1a", 0.3389, 0.1214, 0.3778], ["H", "1a", 0.3424, 0.7064, 0.3793], ["H", "1a", 0.3852, 0.56, 0.825], ["H", "1a", 0.4026, 0.8038, 0.1854], ["H", "1a", 0.4148, 0.814, 0.7256], ["H", "1a", 0.4908, 0.0021, 0.1798], ["H", "1a", 0.5293, 0.1141, 0.0114], ["H", "1a", 0.559, 0.664, 0.364], ["H", "1a", 0.6315, 0.8453, 0.1898], ["H", "1a", 0.6728, 0.8615, 0.4899], ["H", "1a", 0.7077, 0.2295, 0.5958], ["H", "1a", 0.7257, 0.2973, 0.2467], ["H", "1a", 0.726, 0.4611, 0.4795], ["H", "1a", 0.7599, 0.1017, 0.3866], ["H", "1a", 0.7637, 0.6511, 0.7287], ["H", "1a", 0.9174, 0.5107, 0.954], ["H", "1a", 0.922, 0.5179, 0.7676], ["H", "1a", 0.9528, 0.7755, 0.4069], ["H", "1a", 0.9863, 0.696, 0.7146], ["O", "1a", 0.0597, 0.1771, 0.8193], ["O", "1a", 0.3117, 0.4089, 0.9911], ["O", "1a", 0.42, 0.1313, 0.698], ["O", "1a", 0.5412, 0.5164, 0.1169], ["O", "1a", 0.5448, 0.8589, 0.4754], ["O", "1a", 0.5963, 0.2843, 0.8431], ["O", "1a", 0.8512, 0.9924, 0.7198], ["O", "1a", 0.943, 0.8192, 0.4723], ["O", "1a", 0.9804, 0.6687, 0.2607], ["O", "1a", 0.9954, 0.4356, 0.1438], ["N", "1a", 0.4308, 0.5273, 0.0317], ["N", "1a", 0.9593, 0.0366, 0.8046]]}}, "measured": ["Measured at 100 K: a = 6.979 Å, b = 7.626 Å, c = 12.347 Å, α = 93.14°, β = 97.36° and γ = 94.06° (Mondal et al., Chemical science, 2024; COD 1571372). The relaxed volume is 5.0% smaller. In the measured cell, the relaxed fractional coordinates put every atom but H within 0.10 Å of its measured place, and every H within 0.22 Å. A measured place of H is often rough, above all where it was found with X-rays, which hardly see H and put it too near the atom that it is bonded to."], "notes_on_the_results": {"notes": ["DFT reaches this structure both by itself and after a learned potential has taken the relaxation's first steps. No distortion of lower symmetry was looked for, except any that an order of spins or orbitals brings, so the crystal may be unstable against one.", "Its volume ends 5% smaller than in the measured structure from which it began. The calculation leaves out thermal and zero-point expansion.", "The strongest bonds, judged by their lengths, form separate C₁₅H₁₃O₅N groups, and the shortest contact between those is H–O at 1.81 Å. Between atoms other than H it is O–O at 2.75 Å.", "No moments survive from a start with parallel spins.", "The band gap is direct, at the zone-boundary point k = (0.5, −0.5, 0). The valence bands are as high at the zone-boundary point k = (−0.5, 0.5, 0.5), to within 0.01 eV. Here k is in the reciprocal axes of the conventional cell."]}, "run_times": {"relaxation_and_ground_state": ["The learned potential PET-MAD, first guess at the structure, which DFT may not use (68 atoms): 98 s on 4 vCPUs (AMD EPYC).", "r²SCAN+rVV10 single point, 2 runs (68 atoms, 18 k-points, spin-polarised): 24 to 33 s each on 16 vCPUs.", "r²SCAN+rVV10 relaxation, 4 runs (68 atoms): from 39 s (12 k-points, 13 steps) to 89 s (18 k-points, 12 steps) on 16 vCPUs, summing to 4.2 min.", "r²SCAN+rVV10 single point with band energies, 2 runs (68 atoms, 18 k-points): 43 s (bands at 96 k-points) and 45 s (bands at 40 k-points) on 16 vCPUs.", "Together these used 1.9 vCPU-hours."]}}